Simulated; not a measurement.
{"formula": "Zr3NbSe8", "space_group": "R-3m", "property": "one free layer's structure and bands, and the energy to peel it off the crystal", "method": {"name": "r²SCAN+rVV10", "program": "dft", "known_error": "Layers with moments or a Hubbard U are all but untested against measurement, and in our tests of r²SCAN+rVV10 on others its exfoliation energies lay within the wide scatter of measurements for three crystals and 35% under the one measurement for a fourth, and of gapless layers only graphene has been compared, whose work function it put 0.3 eV too low."}, "notes": ["The layer's values leave out spin–orbit coupling.", "The free layer keeps the order of spins that it has within the crystal, though the crystal as a whole is antiferromagnetic, and no other was tried.", "r²SCAN can give a metal moments that the real one lacks, so the layer's may be false, and so may the bands that it has with them.", "The shortest contact between the crystal's layers is Se–Se.", "The layer was relaxed with about 14 Å of vacuum between its images, keeping its symmetry, and wasn't tested for distortions or unstable vibrations. Its cell is converged to about 0.3% by its stress, with any steps made between relaxations in fixed cells.", "The space group and the ground state are the bulk crystal's, as are the sizes of the errors in the later notes, though their warnings about the method hold for the layer too."], "caution": "Some of these results are doubtful; see the notes after them.", "structure": {"free_layer": {"layer_group_in_its_standard_setting": "p-3m1", "cell": {"a": 7.438, "b": 7.438, "gamma": 120.0}, "columns": ["element", "x", "y", "height_Å", "moment_within_its_sphere_μB"], "atoms": [["Zr", 0.0, 0.5, 0.0, 0.05], ["Zr", 0.5, 0.0, 0.0, 0.05], ["Zr", 0.5, 0.5, 0.0, 0.05], ["Nb", 0.0, 0.0, 0.0, 0.51], ["Se", 0.3333, 0.6667, -1.601, -0.01], ["Se", 0.3257, 0.1629, -1.583, -0.01], ["Se", 0.8371, 0.1629, -1.583, -0.01], ["Se", 0.8371, 0.6743, -1.583, -0.01], ["Se", 0.1629, 0.3257, 1.583, -0.01], ["Se", 0.1629, 0.8371, 1.583, -0.01], ["Se", 0.6743, 0.8371, 1.583, -0.01], ["Se", 0.6667, 0.3333, 1.601, -0.01]], "relaxed_in": "r²SCAN+rVV10"}, "bulk_crystal": {"cell": {"a": 7.438, "c": 19.026}, "sites": [["Zr", "9d", 0.5, 0, 0.5], ["Nb", "3b", 0, 0, 0.5], ["Se", "6c", 0, 0, 0.2508], ["Se", "18h", 0.1627, 0.8373, 0.5832]], "relaxed_in": "r²SCAN+rVV10", "starting_structure": "a calculated one from the Alexandria database"}}, "values": {"exfoliation_energy_meV_per_Å2": 18.3, "exfoliation_energy_meV_per_atom": 73, "exfoliation_energy_from_a_better_stacking_meV_per_Å2": 20.7, "layer_band_gap_eV": 0.0, "layer_states_at_fermi_level_per_eV_per_atom": 0.22, "layer_work_function_eV": 5.31, "layer_magnetic_order": "ferromagnetic", "layer_net_moment_μB_per_formula_unit": 0.99, "layer_thickness_between_outermost_nuclei_Å": 3.2, "layer_strain_when_freed_percent": 0.0, "layer_spacing_in_the_crystal_Å": 6.34, "shortest_contact_between_layers_Å": 3.79}, "ground_state": {"method": "r²SCAN+rVV10", "program": "dft", "energy_above_hull_meV_per_atom": 51, "magnetic_order": "antiferromagnetic"}, "notes_on_the_results": {"notes": ["By an estimate from runs of rigid layers, the crystal would gain 2.4 meV/Å² by sliding its layers to another stacking.", "The remaining notes are on the crystal's structure and ground state.", "The crystal's relaxation began in space group C2/m with 12 atoms in the primitive cell, and ended within 0.03 Å of the higher symmetry of space group R-3m.", "DFT often gives a metal weak moments that the real one lacks, so this one's may not be real."]}, "run_times": {"this_property": ["r²SCAN+rVV10 single point, 10 runs (spin-polarised): from 8 s (12 atoms, 64 k-points, cell with vacuum) to 5.0 min (24 atoms, 384 k-points) on 16 vCPUs (AMD EPYC), summing to 24 min.", "r²SCAN+rVV10 relaxation in a fixed cell, 2 runs (12 atoms, 64 k-points, spin-polarised, cell with vacuum, 4 steps): 13 to 16 s each on 16 vCPUs (AMD EPYC).", "r²SCAN+rVV10 single point with band energies, 2 runs (12 atoms, 64 k-points, spin-polarised, cell with vacuum): 12 s (bands at 12 k-points) and 24 s (bands at 51 k-points) on 16 vCPUs (AMD EPYC).", "Together these used 6.6 vCPU-hours."]}}